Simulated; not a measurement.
{"formula": "TlSr4Fe2O9", "space_group": "Fmm2", "property": "orbital make-up of the electronic states", "method": {"name": "r²SCAN+U (U = 2.5 eV on Fe), with Löwdin's projections of the states", "program": "our DFT code", "known_error": "In our tests on eleven compounds of Cr to Ni, VASP's U, which acts on other orbitals than our DFT code's, gave the d states 1 to 9 points more of the valence edge, in one made the lowest empty state another band's, and moved the d states' centre up by up to 0.4 eV and the anion's p down by up to 0.6 in the five where those were compared, while another choice of orbitals often changes a share by 10 to 60% of itself."}, "notes": ["Our DFT code projects the states on free atoms' orbitals, made orthogonal by Löwdin's method, and our own script averages over energy, so counts and shares are approximate.", "A shell's centre is the mean energy of the middle 80% of its filled states, over all its element's atoms, and its marks are the means around their 10% and 90% points. Its count includes its share of the bonds, so a formally empty shell has one too.", "What a shell has below the lowest energy that is counted, as in the 2s bands of N, O and F, is left out, so its count can be short.", "Energies are from the Fermi level, and states are counted down to −12 eV, or −17 for Tl 6s. A shell may have gaps between its marks, so its centre is a mean and needn't be a level. Weight in a distant band can pull a mark far out, and the centre too.", "The U lowers the filled states of the shell that it acts on and raises the empty ones, so these figures depend on its size.", "Densities of states are of both spins, and are converged to about 5%, except beside narrow peaks and in dips. Those at the Fermi level are averaged over about 0.1 eV, so beside a steep edge they take in its tail.", "The rest of the states lies in shells that aren't named, such as most elements' outer s, or in no orbital, as between the atoms. Most metals' empty p shells aren't projected on, so their neighbours' counts and shares take in part of that weight.", "The empty d shell of Sr is projected on for the shares, and not for the counts.", "The d shell of Sr is wide enough to take in part of the neighbours' states, so its weight at the Fermi level can be too high.", "These states are calculated without spin–orbit coupling, which would split Tl 6p.", "The remaining notes are on the crystal's structure and ground state.", "r²SCAN+U can choose the wrong magnetic order, or give one to a crystal that really has none."], "caution": "The crystal's structure or ground state is in some doubt; see the notes after the results.", "values": {"filled_shells": {"Tl 6s": {"electrons_per_atom": 0.9, "centre_eV": -5.45, "lower_mark_eV": -6.2, "upper_mark_eV": -3.9}, "Tl 6p": {"electrons_per_atom": 0.8, "centre_eV": -2.66, "lower_mark_eV": -4.4, "upper_mark_eV": -1.5}, "Fe 3d": {"electrons_per_atom": 5.7, "centre_eV": -6.05, "lower_mark_eV": -7.6, "upper_mark_eV": -2.3}, "O 2p": {"electrons_per_atom": 5.2, "centre_eV": -2.44, "lower_mark_eV": -5.3, "upper_mark_eV": -1.1}}, "states_at_the_fermi_level_per_eV_per_atom": 0.11, "mean_states_per_eV_per_atom_in_ranges_from_the_fermi_level": {"−1.5 to 0 eV": 0.56, "−0.3 to 0 eV": 0.085, "0 to 0.3 eV": 0.068, "0 to 1.5 eV": 0.045}, "shares_at_the_fermi_level_percent": {"O 2p": 70, "Fe 3d": 21, "Sr 4d": 1, "Tl 6s": 1, "Tl 6p": 1, "the rest": 6}, "states_at_the_fermi_level_per_eV_per_atom_of_its_element": {"Tl 6s": 0.016, "Tl 6p": 0.012, "Sr 4d": 0.005, "Fe 3d": 0.18, "O 2p": 0.14}}, "structure": {"cell": {"a": 5.352, "b": 30.414, "c": 5.38}, "sites": [["Tl", "4a", 0, 0, 0], ["Sr", "8c", 0, 0.0818, 0.4713], ["Sr", "8c", 0, 0.2052, 0.4703], ["Fe", "8c", 0, 0.1483, 0.9703], ["O", "4a", 0, 0, 0.4333], ["O", "8c", 0, 0.0683, 0.9635], ["O", "8c", 0, 0.2127, 0.9701], ["O", "16e", 0.2497, 0.1428, 0.2204]], "relaxed_in": "r²SCAN+U (U = 2.5 eV on Fe)", "starting_structure": "a calculated one from the Materials Project"}, "ground_state": {"method": "r²SCAN+U", "program": "our DFT code", "energy_above_hull_meV_per_atom": 1, "magnetic_order": "antiferromagnetic", "kind_of_order_is_decided_in_this_method": false}, "notes_on_the_results": {"notes": ["Within 1.5 eV of the Fermi level the density of states, per eV and atom and averaged over about 0.1 eV, is highest (1.45) at −1.20 eV. It stays above half of that from −2.58 to −1.02 eV, which reaches beyond those 1.5 eV. Within 1.5 eV of the Fermi level it is lowest (0.027) at +0.90 eV.", "The remaining notes are on the crystal's structure and ground state.", "The magnetic order is undecided, since the lowest states are too close to rank with confidence.", "The electrons with a U may settle in several states, and this is the lowest that a search found in this cell.", "The crystal comes out as a metal with its U, which suits insulators: a U favours moments, and an order of charges or orbitals that would open a gap can be missed."]}, "run_times": {"this_property": ["Our DFT code, r²SCAN+U single point with density of states, 2 runs (16 atoms, 10×10×10 k-mesh, 17×17×17 k-mesh for the density of states, spin-polarised): 8.1 to 20 min each on 16 vCPUs.", "Of these, the runs added for the analysis of the shells (methods run: r²SCAN+U) used 2.2 vCPU-hours.", "Of these, the runs added for the analysis of the Fermi level (methods run: r²SCAN+U) used 5.3 vCPU-hours.", "A calculation may also rest on runs that weren't added for it."]}}